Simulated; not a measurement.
{"formula": "Tl3CrSb2Se6", "space_group": "C2/m", "property": "magnetic ordering temperature, exchange couplings and magnons", "method": {"name": "r²SCAN+rVV10 fit to collinear orders' energies, with a classical Monte Carlo", "program": "The DFT code and UppASD 6.0.2", "known_error": "On insulators in our tests, it came within a quarter of the measured ordering temperature for 8 of 17, and was mostly too high."}, "notes": ["These values belong to the calculated collinear order, which may well not be the real one, and another order would have others.", "The couplings are from the energies of collinear orders, with the relaxed crystal held. 10 runs were made, in cells of up to 24 atoms. The k-meshes have 30 to 45 points.", "The Curie–Weiss temperature is much rougher than an ordering temperature, and can have the wrong sign where couplings compete.", "With the same couplings, quantum spins S would have mean-field and Curie–Weiss temperatures (S + 1)/S times as large as these classical ones.", "For Cr, Mn, Fe and Ni, r²SCAN's couplings are about 1.2 to 2.2 times too strong (judging by Alaei et al., arXiv:2504.15764). Classical spins order too low, which partly hides that in the temperature.", "The values leave out spin–orbit coupling.", "The remaining notes are on the crystal's structure and ground state.", "r²SCAN+rVV10 can choose the wrong magnetic order, or give one to a crystal that really has none."], "caution": "Some of these results are doubtful; see the notes after them.", "values": {"curie_temperature_K": null}, "structure": {"cell": {"a": 6.983, "b": 12.028, "c": 7.899, "beta": 106.85}, "sites": [["Tl", "2a", 0, 0, 0], ["Tl", "4g", 0, 0.324, 0], ["Cr", "2d", 0, 0.5, 0.5], ["Sb", "4h", 0, 0.1666, 0.5], ["Se", "4i", 0.266, 0, 0.7067], ["Se", "8j", 0.216, 0.3481, 0.6969]], "relaxed_in": "r²SCAN+rVV10", "starting_structure": "a calculated one from the Alexandria database"}, "ground_state": {"method": "r²SCAN+rVV10", "program": "dft", "energy_above_hull_meV_per_atom": 20, "magnetic_order": "ferromagnetic", "kind_of_order_is_decided_in_this_method": false}, "notes_on_the_results": {"notes": ["The fit is too poor for any of the figures below to be given as a value. Such a misfit comes from couplings of more than two spins, from orbitals that are filled differently in different orders, or from longer couplings than could be fitted.", "They are fitted to E = −Σ J e·e over pairs of unit vectors, so a positive J favours parallel spins. There are 4 couplings, out to 8.9 Å, which take in those of longer bonds. Of the couplings, 3 are too small to tell from none, and taken as none. The fit misses the energies by 2.9 meV per spin, where those energies span 8.2 meV per spin. The spins are Cr 3.0 μB, by the orders' net moments.", "The chief couplings in meV, each with the first atom's number of such neighbours: Cr–Cr +1.94 (2 at 7.90 Å).", "All of one atom's couplings add up to: Cr +3.88 meV.", "In the model this order is stable against every small turn, so no spiral, canting or other order lies lower.", "In a classical Monte Carlo (UppASD) it orders at 0.46 K, against 15 K in mean field. Its couplings of over a twentieth of the strongest join the spins only into chains. The Monte Carlo's figure then rests on what little holds the order together, and on the shape of the sample that was simulated, so it isn't given as a value. Whether and where the real crystal orders would also depend on quantum fluctuations and on the anisotropy, which is left out. The Curie–Weiss temperature is +15 K for these classical spins.", "Magnons, by UppASD's linear spin-wave theory without anisotropy: their band is 5.2 meV wide, and some spins twist almost freely, at least in one direction, so no stiffness is given for the long waves.", "The remaining notes are on the crystal's structure and ground state.", "The magnetic order is undecided, since the lowest states are too close to rank with confidence.", "The gap depends on the order: in r²SCAN+rVV10 and on the same k-points, another state, with opposed spins and no net moment, has a gap that is 0.47 eV wider.", "Calculated moments can open a gap as narrow as this crystal's in one that is really a metal, as r²SCAN's do in TaSe₂, though a real gap may also be wider."]}, "run_times": {"this_property": ["r²SCAN+rVV10 single point, 10 runs (24 atoms, spin-polarised): from 16 s (32 k-points) to 28 s (40 k-points) on 16 vCPUs (Intel Xeon), summing to 3.8 min.", "UppASD, classical Heisenberg Monte Carlo temperature scan with the model's ground state and spin waves (1 spin and 1 coupling per cell, supercells of some thousands of spins): 16 s on 16 vCPUs (Intel Xeon).", "Together these used 66 vCPU-minutes."]}}